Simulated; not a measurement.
{"formula": "BaMn2Sn2", "space_group": "I4/mmm", "property": "surface energy and work function", "of": {"face": "(1 0 1)", "termination": "Sn, with Mn at 0.54 Å beneath it as cut"}, "method": {"name": "r²SCAN on a slab", "program": "dft", "known_error": "In our r²SCAN tests on four faces of Fe and Ni, work functions were 0.25 to 1.0 eV too low, and Fe's mean surface energy matched measurement; other magnets' are untested."}, "notes": ["The slab was started in the crystal's magnetic order, and no other was tried at the face.", "The surface stress is rough: in our test on one face of a metal, it went from 0.8 to 1.9 N/m with the mesh and the thickness.", "The moments are sizes, for each element's outermost atoms, however deep those lie. Each is within a sphere whose radius is about 0.4 of its atom's shortest bond, so a change in that bond at the face changes the value by that alone.", "The slab is bare and stoichiometric. A learned potential (PET-OMat) chose its cut and starting positions, from which r²SCAN relaxed it. A reconstruction may have been missed, and no other thickness was tried.", "The values leave out spin–orbit coupling.", "The remaining notes are on the crystal's structure and ground state.", "r²SCAN can give a metal moments that are too large, or that the real one lacks, and can choose the wrong order.", "r²SCAN's large moments on Mn made several metals' volumes over 5% too large in our tests."], "structure": {"cell": {"a": 4.752, "c": 11.771}, "sites": [["Ba", "2a", 0, 0, 0], ["Mn", "4d", 0, 0.5, 0.25], ["Sn", "4e", 0, 0, 0.3735]], "relaxed_in": "r²SCAN", "starting_structure": "a calculated one from the Materials Project", "slab": {"atoms": 15, "thickness_A": 13.2, "surface_cell": {"a": 4.75, "b": 6.78, "gamma": 110.5}}}, "values": {"surface_energy_J_per_m2": 1.0, "work_function_eV": 4.43, "tensile_surface_stress_averaged_over_directions_N_per_m": 0.2, "outer_atoms_move_out_from_slab_middle_A": {"Sn": 0.0}, "moment_within_spheres_of_topmost_atoms_μB": {"Mn": 4.04}, "their_moment_within_spheres_in_the_crystal_μB": {"Mn": 4.15}}, "ground_state": {"method": "r²SCAN", "program": "dft", "energy_above_hull_meV_per_atom": 0, "magnetic_order": "antiferromagnetic"}, "notes_on_the_results": {"notes": ["The cut breaks 13.3 Ba–Sn (3.68 Å), 6.6 Ba–Mn (3.78 Å), 6.6 Mn–Mn (3.36 Å), 6.6 Mn–Sn (2.79 Å) and 3.3 Sn–Sn (2.98 Å) bonds per nm², for the two new faces together.", "Another cut of this face gives 0.86 J/m²."]}, "run_times": {"this_property": ["The learned potential PET-OMat, first guess at the structure, which DFT may not use (5 atoms): 8 s on 4 vCPUs (AMD EPYC).", "The learned potential PET-OMat, screening and relaxations of candidate slabs, 3 runs (at most 96 atoms): from 32 s (1 face) to 7.3 min (13 faces) on 16 vCPUs (AMD EPYC), summing to 9.0 min.", "r²SCAN relaxation in a fixed cell, 4 runs (spin-polarised, cell with vacuum): from 71 s (20 atoms, 36 k-points, 5 steps) to 2.4 min (30 atoms, 24 k-points, 5 steps) on 16 vCPUs (AMD EPYC), summing to 6.6 min.", "r²SCAN single point, 8 runs (spin-polarised): from 50 s (20 atoms, 81 k-points, cell with vacuum) to 2.6 min (30 atoms, 48 k-points, cell with vacuum) on 16 vCPUs, summing to 12 min.", "r²SCAN single point with band energies (30 atoms, 48 k-points, bands at 17 k-points, spin-polarised, cell with vacuum): 3.2 min on 16 vCPUs (AMD EPYC).", "Together these used 8.2 vCPU-hours.", "These runs were for 4 cuts of its faces together."]}}